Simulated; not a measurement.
{"formula": "CuMn10N8", "space_group": "C2/m", "property": "relaxed structure and formation energy", "method": {"name": "r²SCAN", "program": "dft", "known_error": "On magnetic metals in our tests, it missed measured formation enthalpies by 0.08 eV per atom and volumes by 2% on average. Its competing phases and elements may have used any of our builds. Put on one zero, their energies agreed within 0.13 meV per atom in nine of ten, but about one magnetic run in fifty ended in another state."}, "notes": ["The hull is built from a list of measured and predicted phases of these elements, in the same method. Most of those were relaxed by a learned potential and then loosely by DFT, which in a few left the potential's cell as it was.", "In our tests the cohesive energies of 22 transition metals missed by 0.4 eV per atom on average, and a compound carries its elements' errors in proportion.", "The states at the Fermi level are averaged over about 0.1 eV.", "A label such as Mn1 counts that element's sites, in the structure's order.", "The formation energy is relative to fcc Cu, antiferromagnetic δ-Mn (lower in r²SCAN than its usual form) and N₂ molecules.", "r²SCAN can give a metal moments that are too large, or that the real one lacks, and can choose the wrong order.", "r²SCAN's large moments on Mn made several metals' volumes over 5% too large in our tests."], "structure": {"cell": {"a": 15.266, "b": 4.122, "c": 6.417, "beta": 103}, "sites": [["Cu", "2a", 0, 0, 0], ["Mn", "4i", 0.0897, 0, 0.4611], ["Mn", "4i", 0.181, 0, 0.9232], ["Mn", "4i", 0.2775, 0, 0.3655], ["Mn", "4i", 0.3605, 0, 0.8115], ["Mn", "4i", 0.4543, 0, 0.2643], ["N", "4i", 0.0479, 0, 0.7415], ["N", "4i", 0.1531, 0, 0.2185], ["N", "4i", 0.3172, 0, 0.0844], ["N", "4i", 0.4052, 0, 0.5438]], "relaxed_in": "r²SCAN", "before_relaxation": {"source": "a calculated one from the Alexandria database", "space_group": "C2/m", "cell": {"a": 14.744, "b": 4.044, "c": 6.548, "beta": 106.58}, "sites": [["Cu", "2a", 0, 0, 0], ["Mn", "4i", 0.0958, 0, 0.4623], ["Mn", "4i", 0.1756, 0, 0.9318], ["Mn", "4i", 0.2878, 0, 0.3259], ["Mn", "4i", 0.3491, 0, 0.7855], ["Mn", "4i", 0.4596, 0, 0.2693], ["N", "4i", 0.0463, 0, 0.7293], ["N", "4i", 0.1547, 0, 0.2257], ["N", "4i", 0.3236, 0, 0.0694], ["N", "4i", 0.4043, 0, 0.5458]]}}, "values": {"formation_energy_eV_per_atom": -0.475, "energy_above_hull_meV_per_atom": 80, "cohesive_energy_eV_per_atom": 4.4, "band_gap_eV": 0.0, "states_at_fermi_level_per_eV_per_atom": 0.24, "unenhanced_sommerfeld_coefficient_mJ_per_K2_per_mol_of_atoms": 0.56, "density_g_per_cm3": 6.12, "volume_Å3_per_atom": 10.35, "magnetic_order": "antiferromagnetic", "kind_of_order_is_decided_in_this_method": true, "net_moment_μB_per_formula_unit": 0.0, "dimensions_of_bonding": 3, "is_polar": false, "nearest_neighbours_Å": {"Mn–N": 1.92, "Cu–N": 1.96}, "neighbours": {"Cu": "4 N (2 at 1.96 and 2 at 2.44 Å, the nearest two 180° apart) and 12 Mn at 2.85 to 3.01 Å", "Mn1 and Mn2": "5 N at 2.01 to 2.21 Å, 11 Mn at 2.83 to 3.06 Å and 1 Cu at 2.91 to 2.97 Å", "Mn3": "3 N (1 at 1.92 and 2 at 2.03 Å) and 12 Mn at 2.86 to 3.06 Å", "Mn4": "4 N (1 at 1.99, 1 at 2.01 and 2 at 2.08 Å) and 10 Mn at 2.83 to 2.98 Å", "Mn5": "5 N at 2.06 to 2.22 Å, 2 Cu at 2.85 Å and 10 Mn at 2.89 to 3.03 Å", "N1": "1 Cu at 1.96 Å and 5 Mn at 2.04 to 2.21 Å", "N2": "5 Mn at 1.92 to 2.08 Å and 1 Cu at 2.44 Å", "N3 and N4": "6 Mn at 1.99 to 2.22 Å"}, "lowest_mixture_of_other_formulas": [{"formula": "Mn3N2", "space_group": "I4/mmm", "share_of_atoms": 0.526, "formation_energy_eV_per_atom": -0.585, "structure_is_from": "the Materials Project"}, {"formula": "MnN", "space_group": "Fm-3m", "share_of_atoms": 0.421, "formation_energy_eV_per_atom": -0.587, "structure_is_from": "the Materials Project"}, {"formula": "Cu", "share_of_atoms": 0.053}], "energy_above_that_mixture_meV_per_atom": 80}, "notes_on_the_results": {"notes": ["DFT reaches this structure both by itself and after a learned potential has taken the relaxation's first steps. No distortion of lower symmetry was looked for, except any that an order of spins or orbitals brings, so the crystal may be unstable against one.", "Through its 4 N, Cu shares edges with 4 Mn, and corners with 12 Mn. Through its 3 to 5 N, each Mn shares edges with 0 to 1 Cu and 2 to 8 Mn, and corners with 0 to 2 Cu and 7 to 10 Mn (Mn–N–Mn 90 to 179°).", "Another structure of this formula, one from the Materials Project in space group C2/m too, lies 5 meV per atom above the crystal, which counts as a tie, and its volume is about 2% smaller."]}, "run_times": {"relaxation_and_ground_state": ["The learned potential PET-OMat, first guess at the structure, which DFT may not use (19 atoms): 9 s on 4 vCPUs (Intel Xeon).", "r²SCAN single point, 2 runs (19 atoms, spin-polarised): 33 s (72 k-points) and 45 s (60 k-points) on 4 vCPUs (Intel Xeon).", "r²SCAN single point, 85 runs (spin-polarised): from 8 s (19 atoms, 240 k-points, light settings) to 2.0 min (38 atoms, 120 k-points, light settings) on 16 vCPUs, summing to 43 min.", "r²SCAN relaxation, 9 runs (spin-polarised): from 25 s (19 atoms, 225 k-points, 8 steps) to 3.1 min (38 atoms, 120 k-points, 9 steps) on 16 vCPUs, summing to 12 min.", "r²SCAN single point with band energies (38 atoms, 288 k-points, bands at 168 k-points, spin-polarised): 62 s on 16 vCPUs (AMD EPYC).", "Together these used 15 vCPU-hours."]}}